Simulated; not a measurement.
{"formula": "Ag3TeS4", "space_group": "I-42m", "property": "Bader charges", "method": {"name": "r²SCAN+rVV10, with Bader's analysis of the density", "program": "our DFT code", "known_error": "In our tests on over 100 crystals, our DFT code's and VASP's mean charges of an element differed by 0.01 e in the median, and by about 0.3 e at most, in perchlorates, where our DFT code's match a calculation with all the electrons."}, "notes": ["A Bader charge is not an oxidation state: in a salt it's usually smaller, and in an alloy it also counts how the atoms share the space.", "Our own script averages the atoms' charges, and gives any maximum of the density on a bond between two like atoms of a non-metal or metalloid to those atoms.", "Electrons between the atoms, as in an electride, count as an atom's unless the density has a maximum there.", "The values leave out spin–orbit coupling."], "structure": {"cell": {"a": 5.851, "c": 11.318}, "sites": [["Ag", "2a", 0, 0, 0], ["Ag", "4d", 0, 0.5, 0.25], ["Te", "2b", 0, 0, 0.5], ["S", "8i", 0.2473, 0.2473, 0.3753]], "relaxed_in": "r²SCAN+rVV10", "starting_structure": "a calculated one from the Alexandria database"}, "values": {"mean_charges_e": {"Ag": 0.45, "Te": 1.2, "S": -0.64}, "mean_basin_volumes_Å3": {"Ag": 21.9, "Te": 24.4, "S": 25.9}}, "ground_state": {"method": "r²SCAN+rVV10", "program": "our DFT code", "energy_above_hull_meV_per_atom": 143, "magnetic_order": "none"}, "run_times": {"this_property": ["Our DFT code, r²SCAN+rVV10 single point with Bader charges (8 atoms, 432 k-points): 30 s on 4 vCPUs (AMD EPYC)."]}}